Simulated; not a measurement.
{"formula": "Zr2TaMn", "space_group": "P4mm", "property": "optical response and colour of a metal", "method": {"name": "r²SCAN", "program": "dft", "known_error": "In our tests on 21 metals, its reflectance near 633 nm missed the measured one by 4 percentage points in the median, but by 19 to 28 in copper, TiN and AuAl₂, and in an earlier test by 38 in VN."}, "notes": ["The spectrum is that of independent particles, without local fields or spin–orbit coupling. The free electrons' damping isn't calculated, but taken as 0.1 eV. The transitions between bands are smeared by 0.1 eV, and their lifetimes, which would smooth peaks and dips, are left out.", "A reflectance is a flat surface's at normal incidence, and the colour is that of its mirror reflection in daylight. They and ε are means over polarisations. The film is free-standing and has that mean ε, and the sunlight is AM1.5G. The sphere is far smaller than the wavelength, and a value for a range is a mean over photon energy.", "The lowest plasmon is taken as the first energy at which ε₁ rises through zero with an ε₂ under 2, or under 5 if that zero is sharp. The strongest peak of energy loss can lie far higher. Over 8 eV ε₁ often grazes zero, so the plasmon can be many eV wide, and another zero could have counted. Its energy hasn't been tested against measurement."], "structure": {"cell": {"a": 3.138, "c": 7.454}, "sites": [["Zr", "1a", 0, 0, 0], ["Zr", "1b", 0.5, 0.5, 0.3089], ["Ta", "1a", 0, 0, 0.5896], ["Mn", "1b", 0.5, 0.5, 0.7733]], "relaxed_in": "r²SCAN", "starting_structure": "a calculated one from the Alexandria database"}, "values": {"unscreened_plasma_energy_of_free_electrons_eV": 4.25, "least_unscreened_plasma_energy_over_polarisations_eV": 3.66, "polarisation_of_plasmon_and_onset": "across c", "lowest_plasmon_eV": 18.24, "interband_onset_eV": null, "reflectance_percent": {"450 nm": 57, "550 nm": 57, "633 nm": 59, "650 nm": 59}, "permittivity_at_633_nm": {"ε1": -0.07, "ε2": 27}, "interband_ε2": {"0.5 eV": 87, "0.75 eV": 54, "1 eV": 40, "1.25 eV": 36, "1.5 eV": 34, "2 eV": 27, "3 eV": 20, "5 eV": 11}, "plasmonic_quality_−ε1/ε2_at_633_nm": 0.0, "colour_CIELAB": {"L*": 80, "a*": 1, "b*": 1, "C*": 1}, "sunlight_absorbed_by_an_opaque_piece_percent": 38, "daylight_through_a_10_nm_film_percent": 17, "width_of_hyperbolic_range_eV": 0.0, "absorption_of_a_small_sphere_in_water_um2_per_um3": {"400 to 700 nm": 11, "700 to 1350 nm": 4.1}, "mean_interband_ε2_from_800_to_2500_nm": 46}, "ground_state": {"method": "r²SCAN", "program": "dft", "energy_above_hull_meV_per_atom": 146, "magnetic_order": "none"}, "notes_on_the_results": {"notes": ["The free electrons' plasma energy is 4.25 eV (4.5 across c and 3.7 along c). The plasmon is given for light polarised across c, where the crystal conducts best. That polarisation's ε₁ first rises through zero at 1.24 eV, but with an ε₂ of 32 that is too damped to count as a plasmon. The lowest zero that is sharp, or has little loss, is the plasmon at 18.24 eV.", "For light polarised across c, the ε₂ of the transitions between bands is already over 1 at 0.3 eV, the lowest energy that is looked at, so no onset is given. A clear window, in which it stays under 1 just above the plasmon, is looked for only where the plasmon lies under 5 eV.", "At 633 nm, by axis, ε is 2.7 + 30i across c and −5.5 + 23i along c.", "The absorption of a small sphere of it in water has no strong, clear peak between 0.5 and 5 eV, but rises to 48 μm² per μm³ by 5 eV. The sphere's plasmon needs ε₁ near −3.5 and a small ε₂.", "From 1.30 eV to 2.19 eV, ε₁ is negative for one polarisation and positive for another, and that is the widest of several such stretches. But to count as hyperbolic it has to be larger in size than ε₂ in both, and no such range is 0.05 eV wide. Within that stretch it comes nearest at 1.74 eV, where ε is 4.5 + 29i across c and −8.0 + 26i along c."]}, "run_times": {"this_property": ["r²SCAN single point with independent-particle optics (4 atoms, 784 k-points, 196-point k-mesh for the optics, 70 bands, k·p interpolation between the k-points): 44 s on 4 vCPUs (Intel Xeon)."]}}